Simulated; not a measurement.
{"defect": "interstitial N", "place": "1.2 Å from the electrode's outer plane at interface 1", "stack": "monoclinic HfO₂(010) between Mo(110) electrodes with 5.6 more O per nm²", "series": ["Interstitial N, in a stack of monoclinic HfO₂(010) between Mo(110) electrodes with 5.6 more O per nm², by its depth", "Interstitials at interface 1, in a stack of monoclinic HfO₂(010) between Mo(110) electrodes with 5.6 more O per nm², by the element", "Interstitial N at the interface, for monoclinic HfO₂ between electrodes, by the electrode"], "model": "The clean cell has 255 atoms and an area of 107 Å², with sides of 10.6 and 10.2 Å. It repeats the electrode and the oxide with no vacuum, so it's a shorted capacitor with two interfaces, whose outer planes of metal are 21.5 Å apart. The electrode is 5 atomic planes of bcc Mo(110). It's strained by +2.5% and −1.0% in the plane, to fit the oxide, which has r²SCAN's lattice. The oxide has 6 O atoms beyond its formula for each interface. From interface 1 to 2, its planes of 8 cations have 14, 16, 16, 16, 16, 16, 16 and 14 O atoms before, between and after them. The learned potential PET-MAD annealed its faces from 2200 K, with springs that kept the electrode whole and the layers from mixing. r²SCAN took the lowest of 3 such stacks, tried 14 local disturbances on it (none of the last round lowered it by over 0.06 eV), and relaxed its atoms and period. It is one model, and a real interface has many structures.", "method": "Plane-wave PAW DFT, with waves that fade out about a cutoff of 510 eV and end at 561, a shifted 2×2×1 k-mesh and 0.2 eV of Gaussian smearing, extrapolated to none. The meta-GGA r²SCAN relaxed all the atoms. The screened hybrid HSE06, the meta-GGA LAK and the GGA PBEsol are single points on its structures. Each functional's last run had a search for lower electronic states, and a free spin unless a note says otherwise. A hybrid gives the oxide the widest gap of these, and is the least suited to the metal. The learned potential PET-MAD tried it in 14 voids of this region, and relaxed 30 more starts around the best. r²SCAN relaxed 5 of the resulting forms. Before r²SCAN's lowest form was chosen, another learned potential relaxed 64 distortions of the best so far, and r²SCAN relaxed 3 of the new forms that it gave. The lattice is the clean stack's. Every formation energy includes r²SCAN's step to a 4×4×1 mesh, which is +0.01 eV. The oxide's band edges are its bulk's in the same functional, lined up by the potential at its inner atoms. The cell is neutral, so any charge on the defect comes from the electrodes, whose Fermi level sets it. Every value is for this cell's 9.4 × 10¹³ defects per cm², with no correction to a lone defect. Inside the oxide that density favours smaller charges, lowers a positive defect's levels and raises a negative one's. No value has vibrations or temperature.", "known_errors": "Against 10 measured barriers for electrons, in stacks with stoichiometric interfaces, HSE06 was 1.34 eV off on average (42% of their size), mostly too low. That failed our check, as it did no better between like cases than predicting no change. Against 8 measured barriers for electrons, in stacks with oxidised interfaces, HSE06 was 0.80 eV off on average (25% of their size), mostly too low. That failed our check, as it did no better between like cases than predicting no change. A defect's shift of the barrier had the measured sign in 9 of 9 cases in HSE06, as a median over sites, though 7 of those medians were under 0.1 eV. No formation energy or size of a shift was checked. Where this model's barriers differ from a real gate's, a defect inside the oxide can take another charge there, and its energy differs by about its charge times that. In r²SCAN, doubling the cell's area (at one k-point) lowered the formation energies of charged defects inside the oxide by 0.07 to 0.21 eV in HfO₂ (four cases, averaging 3.5% of their mean size) and by 0.4 to 0.5 eV in SiO₂ (three, 23%). It moved two in amorphous Al₂O₃ by −0.1 and +0.7 eV, the second of which had rebuilt the small cell's glass, and two at an interface by up to 0.06 eV. A harder search, from other random starts, agreed within 0.02 eV in 22 of 23 sampled cases, and lowered one O vacancy in a glass by 1.4 eV (23%). Both used only PET-MAD. Further starts from another learned potential lowered 5 of 50 cases by over 0.1 eV, by a median of 0.4 eV (19%) and up to 4.8, and the method says whether this case had those. No search annealed, so a lower form can still be missed, above all in a glass.", "notes": ["In r²SCAN O245 has left its site, 1.4 Å from the electrode's outer plane at interface 1, for a place 2.1 Å away and 1.4 Å from the electrode's outer plane at interface 1. So the values are of the defect together with that rearrangement.", "The barrier's shift is this form's, and not the defect's in general. In r²SCAN another form, in which no atom has left its site, is 0.66 eV higher, and at this cell's density shifts it by +0.09 eV instead of −0.12."], "conventions": "A formation energy exchanges atoms with N₂ molecules. Edges and peaks count from the Fermi level, and the near atoms' places from the defect, with z rising through the oxide from interface 1 to 2. The barrier runs from the Fermi level to the oxide's conduction edge. The bands' shift fades towards a far electrode because the two are shorted. The barrier's shift follows that of the bands back to the nearer interface, and a positive one raises the electrode's effective work function. A peak is one in the density of Kohn–Sham states on the oxide's atoms near the defect, between −5 and +2.8 eV, and isn't a charge transition level. An orbital of both spins that lay wholly on those atoms would count as two states.", "formation_energy_eV": {"HSE06": -1.84, "LAK": -1.62, "r²SCAN": -1.95, "PBEsol": -1.98}, "electron_barrier_of_the_clean_interface_eV": {"HSE06": 1.72, "LAK": 1.47, "r²SCAN": 1.32, "PBEsol": 1.06}, "shift_of_that_barrier_eV": {"HSE06": -0.14, "LAK": -0.12, "r²SCAN": -0.12, "PBEsol": -0.11}, "agreement_of_the_functionals": {"formation_energy": "the same sign in all, with a spread of 0.36 eV, or 19% of its mean size", "shift_of_the_barrier": "the same sign in all, with a spread of 0.03 eV, or 24% of its mean size"}, "relaxed_structure": {"r²SCAN": {"bonds_angstrom": {"N256": {"Mo74": 2.03, "Mo62": 2.04, "Mo63": 2.07, "Hf87": 2.09}}, "new_bonds_between_host_atoms_angstrom": {"Mo69–O245": 2.23, "Mo71–O80": 2.09, "Hf90–O245": 2.15}, "broken_bonds_angstrom": {"Mo62–O245": 3.89, "Mo74–O76": 3.28, "O76–Hf87": 3.54, "O80–Hf88": 3.04, "Hf87–O245": 4.2}, "largest_move_of_a_host_atom_angstrom": {"within 5 Å": 2.08, "beyond": 0.24}, "near_atoms_angstrom": {"N256": [0.0, 0.0, 0.0], "Mo74": [1.7, -0.18, -1.1], "Mo62": [-1.16, -1.04, -1.32], "Mo63": [-0.71, 1.73, -0.9], "Hf87": [-1.26, -0.22, 1.65], "O76": [0.7, 2.49, 0.5], "O249": [-2.32, 1.24, 0.57], "O245": [2.34, -1.83, 0.2], "O98": [0.26, 0.68, 2.94], "O244": [2.89, 0.73, 0.6], "O83": [-2.62, -1.41, 0.63], "Hf88": [1.73, 1.91, 2.05], "Mo75": [1.85, 2.52, -1.25], "Mo59": [0.39, 0.77, -3.34], "O95": [-1.12, -1.91, 2.73], "Mo73": [1.39, -2.96, -1.31], "O81": [-1.55, 3.51, -0.15]}}}, "other_minima_without_the_electronic_search": {"r²SCAN": [{"eV_higher": 0.43, "bonded_to": "three Mo and one Hf"}, {"eV_higher": 0.63, "bonded_to": "three Mo and one Hf"}, {"eV_higher": 0.69, "bonded_to": "three Mo and one Hf"}, {"eV_higher": 1.27, "bonded_to": "five Mo"}]}, "electrons": {"HSE06": {"oxide_edges_nearest_the_defect_in_the_clean_stack_eV": {"valence": -3.96, "conduction": 1.72}, "those_edges_as_the_layer_of_defects_shifts_them_eV": {"valence": -4.05, "conduction": 1.63}, "peaks_that_it_adds_in_that_gap": "none found", "bader_electrons_gained_by_the_electrode": -1.33, "bader_charges": {"N256": -1.5, "Mo74": 0.87, "Mo62": 0.39, "Mo63": 1.12, "Hf87": 2.67}, "their_changes_from_the_clean_stack": {"Mo74": 0.14, "Mo62": 0.06, "Mo63": 0.28, "Hf87": -0.02}, "spin_on_the_near_atoms_muB": 0.0, "shift_of_the_oxide's_bands_eV_by_distance_from_that_interface": {"5 Å": -0.1, "8 Å": -0.09, "11 Å": -0.09, "14 Å": -0.06, "17 Å": -0.04}}, "LAK": {"oxide_edges_nearest_the_defect_in_the_clean_stack_eV": {"valence": -3.34, "conduction": 1.47}, "those_edges_as_the_layer_of_defects_shifts_them_eV": {"valence": -3.41, "conduction": 1.4}, "peaks_that_it_adds_in_that_gap": "none found", "bader_electrons_gained_by_the_electrode": -1.38, "bader_charges": {"N256": -1.54, "Mo74": 0.88, "Mo62": 0.4, "Mo63": 1.13, "Hf87": 2.68}, "their_changes_from_the_clean_stack": {"Mo74": 0.16, "Mo62": 0.08, "Mo63": 0.27, "Hf87": -0.02}, "spin_on_the_near_atoms_muB": 0.0, "shift_of_the_oxide's_bands_eV_by_distance_from_that_interface": {"5 Å": -0.08, "8 Å": -0.08, "11 Å": -0.08, "14 Å": -0.06, "17 Å": -0.04}}, "r²SCAN": {"oxide_edges_nearest_the_defect_in_the_clean_stack_eV": {"valence": -3.26, "conduction": 1.32}, "those_edges_as_the_layer_of_defects_shifts_them_eV": {"valence": -3.34, "conduction": 1.25}, "peaks_that_it_adds_in_that_gap": "none found", "bader_electrons_gained_by_the_electrode": -1.3, "bader_charges": {"N256": -1.48, "Mo74": 0.86, "Mo62": 0.39, "Mo63": 1.11, "Hf87": 2.62}, "their_changes_from_the_clean_stack": {"Mo74": 0.13, "Mo62": 0.06, "Mo63": 0.28, "Hf87": -0.02}, "spin_on_the_near_atoms_muB": 0.0, "shift_of_the_oxide's_bands_eV_by_distance_from_that_interface": {"5 Å": -0.08, "8 Å": -0.08, "11 Å": -0.07, "14 Å": -0.05, "17 Å": -0.03}}, "PBEsol": {"oxide_edges_nearest_the_defect_in_the_clean_stack_eV": {"valence": -2.92, "conduction": 1.06}, "those_edges_as_the_layer_of_defects_shifts_them_eV": {"valence": -2.99, "conduction": 0.99}, "peaks_that_it_adds_in_that_gap": "none found", "bader_electrons_gained_by_the_electrode": -1.21, "bader_charges": {"N256": -1.41, "Mo74": 0.82, "Mo62": 0.38, "Mo63": 1.07, "Hf87": 2.51}, "their_changes_from_the_clean_stack": {"Mo74": 0.11, "Mo62": 0.05, "Mo63": 0.27, "Hf87": -0.01}, "spin_on_the_near_atoms_muB": 0.0, "shift_of_the_oxide's_bands_eV_by_distance_from_that_interface": {"5 Å": -0.08, "8 Å": -0.07, "11 Å": -0.07, "14 Å": -0.05, "17 Å": -0.03}}}, "run_times": ["survey of an interstitial's places with the learned potential PET-MAD (256 atoms): 166 s on 16 vCPUs (AMD EPYC).", "search of the defect's forms with the learned potential PET-MAD (256 atoms): 535 s on 16 vCPUs (AMD EPYC).", "relaxation with r²SCAN, 9 runs (255 to 256 atoms): 154 to 702 s each on 16 vCPUs (AMD EPYC).", "single point with r²SCAN, 4 runs (255 to 256 atoms): 282 to 1,798 s each on 32 vCPUs (AMD EPYC, Intel Xeon).", "relaxations with a learned potential, and not DFT (256 atoms): 15 s on one shared H100.", "single point with HSE06 (255 atoms): 253 s on one H100.", "single point with HSE06 (256 atoms): 297 s on one H200.", "single point with LAK, 2 runs (255 to 256 atoms): 1,455 to 2,490 s each on 32 vCPUs (AMD EPYC).", "single point with PBEsol, 2 runs (255 to 256 atoms): 464 to 1,381 s each on 32 vCPUs (AMD EPYC, Intel Xeon)."]}